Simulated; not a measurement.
{"film": "organosilicate glass (SiCOH) with one methyl group to three Si", "guest": "Co", "charge": "0", "method": "Plane-wave PAW DFT in our DFT code, at Γ, in fixed periodic cells with one added atom of the guest. Many starts were proposed by a learned potential, and r²SCAN found every structure here, with a cutoff of 330 eV, coarse grids and a held total spin. Energies are single points at those structures, with a free spin and the program's search for lower electronic states, in r²SCAN, r²SCAN+rVV10 and PBEsol at 570 eV, and in HSE06 and DD-PBE0 at 510 eV. (The cutoffs are smooth, and the program's warnings quote their upper ends, 10% higher.) Another method may prefer another site, spin or path than r²SCAN's. DD-PBE0 is PBE0 with 1/ε∞ of exact exchange, here 0.48. A full shell with a wide gap was tested for a magnetic state only in r²SCAN. There is no spin–orbit coupling, and no thermal or zero-point term. A cell's highest filled and lowest empty Kohn–Sham levels are given where they lie at the guest, shifted for its images, which can put them outside the gap.", "cells": "The film is modelled by 5 periodic cells, with no surface, which were chosen from 12 for a low energy and a wide gap. Each was built from chosen groups, with no dangling bond, by Wooten, Winer and Weaire's bond switching on our own rough springs, at a chosen 1.72 g/cm³, so its chemistry is assumed, and a deposited film has more defects. The learned potential PET-MAD-S 1.6 then relaxed each, with or without a brief anneal, and kept whichever of 60 or more local disturbances lowered it, and r²SCAN+rVV10 relaxed it to zero stress. This record uses 3 of them.", "check_against_measurements": "This film and charge haven't been checked. In the method's main check, which it missed, singly charged ions' barriers in SiO₂ and As₂Se₃ were about a quarter too low. Six looser comparisons were from 56% too low to 31% too high, and four disputed or doubtful measurements were missed by factors of 2 to 9.", "known_errors": "Cells' barriers scatter by a median 21% of their mean. A missed chain leaves a barrier too high, and a missed site too low. Searched twice as hard from another seed, 11 barriers under 2.8 eV moved by a mean of 7% (37% at worst). Higher ones are usually too high: 11 moved by a mean of 12% (39% at worst), mostly downwards. The RPA, at r²SCAN's structures, differed from 113 full shells' barriers by a mean of 4%, and VASP's r²SCAN from 14 barriers by 1%. In cells four times as large, 9 barriers at charge +1 moved by a mean of 1.4%, and 3 other saddles weren't found again. Real films have rarer and deeper traps, and other defects, than a few small cells do.", "film_alone": {"atoms_in_a_cell": {"Si": 30, "C": 10, "O": 55, "H": 30}, "density_g_per_cm3": 1.79, "r²SCAN_permittivity_at_Γ_as_a_median_of_three_cells": {"static": 3.27, "optical": 2.07}, "gap_at_Γ_eV": {"r²SCAN": 6.36, "r²SCAN+rVV10": 6.22, "PBEsol": 5.68, "HSE06": 7.25, "DD-PBE0": 10.12}}, "definitions": "A cell's barrier is the highest top on the lowest chain of hops found that takes the guest from its lowest site to a site at least 10 Å away, and counts from the lowest site. The search, in r²SCAN, pulled the guest from the low sites in many directions, ran elastic bands between some of them, converged the saddles that mattered, and relaxed to both sides of each. The other methods were run only at the first site and r²SCAN's one or two highest tops, so they can miss their own highest. It's that atom's own barrier, with no field and no other defect. The charge is the whole cell's, and the barrier has no correction for its images. The film's strain energy is that of its atoms as they stand, with the guest taken away, over the untouched film. Its lasting change compares the last site with the first, each emptied and relaxed. Two of the film's atoms count as bonded up to 0.33 Å over their covalent radii's sum, unless both are Si, Ge, B or P and they share two or more N, O or C neighbours. A bond is listed as broken or made only if their distance also changes by over 0.5 Å, and a metal's contacts with metals, Si or Ge aren't listed.", "this_charge's_mean_energy_over_the_stablest_at_mid-gap_eV": {"r²SCAN": 0.74, "HSE06": 1.0}, "mean_barrier_eV": {"r²SCAN": 1.38, "r²SCAN+rVV10": 1.35, "PBEsol": 0.99, "HSE06": 1.56, "DD-PBE0": 1.94}, "methods_spread_percent_of_r²SCAN's": 69, "methods_agree_on_the_cells'_order": false, "rates": {"about": "log₁₀ of the rate a second of such a move, from each method's mean barrier, with an assumed prefactor of 10¹³ a second, no field, and the film and the charge unchanged. An error of 0.2 eV is 1.5 powers of ten at 400 °C.", "100 °C": {"r²SCAN": -5.6, "r²SCAN+rVV10": -5.2, "PBEsol": -0.4, "HSE06": -8.1, "DD-PBE0": -13.2, "r²SCAN's_slowest_and_fastest_cells": [-7.3, -3.2]}, "400 °C": {"r²SCAN": 2.7, "r²SCAN+rVV10": 2.9, "PBEsol": 5.6, "HSE06": 1.3, "DD-PBE0": -1.5, "r²SCAN's_slowest_and_fastest_cells": [1.8, 4.0]}}, "by_cell": {"cell 1": {"search": "142 pulls and 9 bands met 83 sites and 6 converged saddles, in 5,657 force calls, of which the last 3,776 gained little or nothing.", "barrier_eV": {"r²SCAN": 1.44, "r²SCAN+rVV10": 1.38, "PBEsol": 1.13, "HSE06": 1.59, "DD-PBE0": 1.87}, "r²SCAN": {"lowest_site": {"film's_bonds_changed": {"broken": {"Si–O": 1}}, "neighbours_Å": "O 1.84, O 2.24, O 2.36, Si 2.36", "guest's_Bader_charge_e": 0.79, "cell's_moment_μB": 3.0, "guest's_Hirshfeld_moment_μB": 2.6, "highest_filled_level": {"over_the_film's_valence_edge_eV": 2.59, "share_on_the_guest": 0.37}, "lowest_empty_level": {"over_the_film's_valence_edge_eV": 4.5, "share_on_the_guest": 0.72}, "film's_strain_energy_eV": 5.6, "atoms_within_3.6_Å_of_the_guest_xyz": "O 0.92 1.56 0.33; O -1.46 0.95 -1.42; O -1.89 0.95 1.04; Si 0.97 -2.05 0.66; Si -2.27 1.80 -0.29; Si 1.09 2.30 1.73; Si -1.48 1.00 2.64; O 1.89 -1.79 2.02; O -0.46 -0.53 -3.23; O -0.14 1.86 2.78; O 2.11 -2.58 -0.44; O -1.25 -0.54 3.08; Si -1.16 0.91 -3.05"}, "highest_top": {"distance_from_the_lowest_site_Å": 2.0, "film's_bonds_changed_since_then": {"made": {"Si–O": 1}}, "neighbours_Å": "O 1.91, Si 2.33", "guest's_Bader_charge_e": 0.36, "cell's_moment_μB": 3.0, "guest's_Hirshfeld_moment_μB": 2.66, "highest_filled_level": {"over_the_film's_valence_edge_eV": 3.31, "share_on_the_guest": 0.53}, "lowest_empty_level": {"over_the_film's_valence_edge_eV": 4.69, "share_on_the_guest": 0.84}, "film's_strain_energy_eV": 2.67, "atoms_within_3.6_Å_of_the_guest_xyz": "O -0.64 0.28 1.78; Si -0.20 -1.72 1.56; O -1.93 -0.84 -1.79; H -0.74 2.01 -1.93; O 0.64 -2.98 0.82; Si -0.42 1.52 2.82; O 1.57 -2.42 -1.62; O -3.20 0.84 -0.35; Si -2.75 0.57 -1.87; C -1.93 -2.34 1.64; H -0.85 3.21 1.07; H -2.67 -1.54 1.66; Si 0.60 -3.40 -0.73; O 0.51 -1.75 3.04; C -1.67 1.92 -2.50"}, "hops": [{"top_eV": 1.44, "neighbours_at_the_top_Å": "O 1.91, Si 2.33", "next_site_eV": 0.85, "neighbours_there_Å": "O 2.08", "guest_moves_Å": 6.3, "film's_largest_move_Å": 2.8, "lesser_sites_passed": 3}, {"top_eV": 1.07, "neighbours_at_the_top_Å": "H 2.05, O 2.48", "next_site_eV": 0.76, "neighbours_there_Å": "O 2.11", "guest_moves_Å": 5.6, "film's_largest_move_Å": 0.6, "lesser_sites_passed": 3}], "film's_bonds_changed_at_the_end": {"made": {"Si–O": 1}}, "lasting_change_in_the_film_eV": 0.0}}, "cell 2": {"search": "127 pulls and 19 bands met 64 sites and 3 converged saddles, in 5,134 force calls, of which the last 3,720 gained little or nothing.", "barrier_eV": {"r²SCAN": 1.2, "r²SCAN+rVV10": 1.19, "PBEsol": 0.8, "HSE06": 1.36, "DD-PBE0": 1.71}, "r²SCAN": {"lowest_site": {"film's_bonds_changed": {"broken": {"Si–O": 1}}, "neighbours_Å": "O 1.81, O 2.11, Si 2.35", "guest's_Bader_charge_e": 0.83, "cell's_moment_μB": 3.0, "guest's_Hirshfeld_moment_μB": 2.56, "highest_filled_level": {"over_the_film's_valence_edge_eV": 2.44, "share_on_the_guest": 0.38}, "lowest_empty_level": {"over_the_film's_valence_edge_eV": 4.41, "share_on_the_guest": 0.83}, "film's_strain_energy_eV": 5.91, "atoms_within_3.6_Å_of_the_guest_xyz": "O 0.48 -1.23 -1.23; O -0.87 -0.62 1.82; Si 0.32 2.21 -0.73; O -2.46 1.22 0.91; Si 0.33 -1.18 2.84; Si 1.45 -1.15 -2.50; Si -2.22 0.28 2.19; O 1.34 0.07 2.84; O -1.00 3.09 -0.27; O 0.37 2.39 -2.37; O 0.96 -2.47 2.13; O 1.69 2.98 -0.21; Si -2.52 2.56 -0.06"}, "highest_top": {"distance_from_the_lowest_site_Å": 0.9, "film's_bonds_changed_since_then": {"made": {"Si–O": 1}}, "neighbours_Å": "O 2.05, O 2.22, O 2.28, Si 2.32", "guest's_Bader_charge_e": 0.44, "cell's_moment_μB": 1.0, "guest's_Hirshfeld_moment_μB": 1.43, "highest_filled_level": {"over_the_film's_valence_edge_eV": 4.06, "share_on_the_guest": 0.84}, "lowest_empty_level": {"over_the_film's_valence_edge_eV": 5.34, "share_on_the_guest": 0.37}, "film's_strain_energy_eV": 2.37, "atoms_within_3.6_Å_of_the_guest_xyz": "O 0.19 -0.21 -2.03; O -1.50 -1.04 1.26; O 0.73 -0.25 2.14; Si -0.14 1.64 -1.63; Si -0.30 -1.52 2.28; O 1.24 2.43 -1.12; O -3.03 0.89 0.23; Si -2.80 -0.05 1.50; O -1.52 2.50 -1.27; O 0.36 -2.81 1.60; Si 0.93 -0.98 -3.26; Si 2.02 0.47 2.86"}, "hops": [{"top_eV": 1.2, "neighbours_at_the_top_Å": "O 2.05, O 2.22, O 2.28, Si 2.32", "next_site_eV": 0.85, "neighbours_there_Å": "O 2.13", "guest_moves_Å": 4.2, "film's_largest_move_Å": 1.5, "lesser_sites_passed": 1}, {"top_eV": 1.0, "neighbours_at_the_top_Å": "O 2.39", "next_site_eV": 0.84, "neighbours_there_Å": "O 2.18", "guest_moves_Å": 3.7, "film's_largest_move_Å": 0.3, "lesser_sites_passed": 1}, {"top_eV": 0.98, "top_is": "the highest point of a pull or a band, as no saddle converged", "neighbours_at_the_top_Å": "O 2.40, O 2.50", "next_site_eV": 0.94, "neighbours_there_Å": "O 2.29, O 2.44", "guest_moves_Å": 3.6, "film's_largest_move_Å": 0.4, "lesser_sites_passed": 1}], "film's_bonds_changed_at_the_end": {"made": {"Si–O": 1}}, "lasting_change_in_the_film_eV": 0.0}}, "cell 3": {"search": "8 paths that a learned potential proposed, 192 pulls (5 of them drawing together atoms of the film that had lost a bond) and 20 bands met 129 sites and 15 converged saddles, in 10,685 force calls, of which the last 3,906 gained little or nothing.", "barrier_eV": {"r²SCAN": 1.5, "r²SCAN+rVV10": 1.49, "PBEsol": 1.04, "HSE06": 1.72, "DD-PBE0": 2.26}, "r²SCAN": {"lowest_site": {"film's_bonds_changed": {"broken": {"C–H": 1}}, "neighbours_Å": "H 1.56, C 2.00, O 2.16", "guest's_Bader_charge_e": 0.9, "cell's_moment_μB": 3.0, "guest's_Hirshfeld_moment_μB": 2.63, "highest_filled_level": {"over_the_film's_valence_edge_eV": 2.83, "share_on_the_guest": 0.31}, "lowest_empty_level": {"over_the_film's_valence_edge_eV": 4.95, "share_on_the_guest": 0.7}, "film's_strain_energy_eV": 5.03, "atoms_within_3.6_Å_of_the_guest_xyz": "H 1.29 -0.84 -0.28; C -0.59 1.60 -1.04; O -1.77 -1.10 0.53; H -0.56 1.25 -2.08; H -1.64 1.79 -0.78; O -0.33 -0.30 2.53; Si -1.53 -1.35 2.18; Si 0.34 3.14 -0.83; Si -3.30 -0.83 -0.04; O 2.46 2.32 1.23"}, "highest_top": {"distance_from_the_lowest_site_Å": 0.7, "film's_bonds_changed_since_then": "none", "neighbours_Å": "H 1.49, O 2.11", "guest's_Bader_charge_e": 0.38, "cell's_moment_μB": 3.0, "guest's_Hirshfeld_moment_μB": 2.56, "highest_filled_level": {"over_the_film's_valence_edge_eV": 4.43, "share_on_the_guest": 0.48}, "lowest_empty_level": {"over_the_film's_valence_edge_eV": 5.58, "share_on_the_guest": 0.63}, "film's_strain_energy_eV": 2.22, "atoms_within_3.6_Å_of_the_guest_xyz": "H 0.82 1.12 -0.52; O -1.77 -0.58 0.99; C -0.48 1.99 -0.70; H -1.44 1.99 -0.17; H -0.66 1.81 -1.76; O -0.32 0.11 3.13; Si -1.51 -0.86 2.64; Si -3.30 -0.32 0.44"}, "hops": [{"top_eV": 1.5, "neighbours_at_the_top_Å": "H 1.49, O 2.11", "next_site_eV": 0.67, "neighbours_there_Å": "O 2.11", "guest_moves_Å": 2.1, "film's_largest_move_Å": 2.2}, {"top_eV": 0.88, "neighbours_at_the_top_Å": "none (the nearest is O at 3.31)", "next_site_eV": 0.66, "neighbours_there_Å": "O 2.14", "guest_moves_Å": 2.7, "film's_largest_move_Å": 0.2}, {"top_eV": 1.13, "neighbours_at_the_top_Å": "O 2.50", "next_site_eV": 0.82, "neighbours_there_Å": "O 2.13", "guest_moves_Å": 7.3, "film's_largest_move_Å": 0.3, "lesser_sites_passed": 1}], "film's_bonds_changed_at_the_end": {"made": {"C–H": 1}}, "lasting_change_in_the_film_eV": 0.0}}}, "doubts": ["Some of these results are doubtful; see the notes after them."], "notes_on_the_results": {"doubts": ["At the highest top in cell 1, the state in PBEsol has a moment of about 1 μB, but the structure was found with 3.", "At the highest top in cell 1, the program questions the state or energy in HSE06 and DD-PBE0 (changed_orbitals).", "At the highest top in cell 2, the state in r²SCAN, r²SCAN+rVV10, PBEsol and HSE06 has a moment of about 1 μB, but the structure was found with 3.", "At the highest top in cell 2, the program questions the state or energy in r²SCAN, r²SCAN+rVV10, PBEsol and DD-PBE0 (changed_orbitals).", "At the highest top in cell 3, the state in PBEsol has a moment of about 1 μB, but the structure was found with 3.", "At the highest top in cell 3, the program questions the state or energy in r²SCAN, r²SCAN+rVV10, PBEsol, HSE06 and DD-PBE0 (changed_orbitals)."]}, "run_times": ["further relaxations at one charge, in r²SCAN at the searches' cutoff, in our DFT code, 3 runs (126 atoms): 3,709 to 7,420 s each on 16 vCPUs (AMD EPYC, Intel Xeon).", "a stretch of the search for hops, in r²SCAN at the searches' cutoff, in our DFT code, 3 runs (126 atoms): 8,249 to 13,212 s each on 16 vCPUs (Intel Xeon).", "a stretch of the search for hops, in r²SCAN at the searches' cutoff, in our DFT code, 4 runs (126 atoms): 1,365 to 3,030 s each on one H100.", "bands that could complete a lower chain, in r²SCAN at the searches' cutoff, in our DFT code, 2 runs (126 atoms): 53 to 226 s each on one H100.", "single points in r²SCAN, with the search for lower states, in our DFT code, 6 runs (125 to 126 atoms): 163 to 2,139 s each on 8 vCPUs (AMD EPYC, AMD EPYC 9755, Intel Xeon).", "single points in r²SCAN, then r²SCAN+rVV10, then PBEsol, with the search for lower states, in our DFT code, 6 runs (126 atoms): 264 to 1,376 s each on 8 vCPUs (AMD EPYC 9755, Intel Xeon).", "single points in HSE06, then DD-PBE0, with the search for lower states, in our DFT code (126 atoms): 1,378 s on 16 vCPUs (AMD EPYC).", "single points in HSE06, then DD-PBE0, with the search for lower states, in our DFT code, 5 runs (126 atoms): 40 to 87 s each on one H100.", "relaxations of the film with the guest taken out, in r²SCAN at the searches' cutoff, in our DFT code, 3 runs (125 atoms): 178 to 594 s each on 4 vCPUs (AMD EPYC 9755, Intel Xeon).", "searches for saddles and their ends with a learned potential, and not DFT, 2 runs (126 atoms): 587 to 758 s each on one shared H100.", "saddles from proposed paths, in r²SCAN at the searches' cutoff, in our DFT code (126 atoms): 1,156 s on one H100."]}